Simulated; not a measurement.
{"property": "core-level binding energies and their shifts (XPS)", "surface": "bare RuAl(110)", "species": "ZnMe2 (dimethylzinc), adsorbed whole. Its Zn is bonded to 2 Ru of the surface.", "structure_from": "r²SCAN+rVV10 in our DFT code relaxed it, after a search with a learned potential. It's the lowest structure found in which the adsorbate stays whole, but the search also met a lower product of a reaction. In that functional it lies at -1.80 eV from the clean slab and the free adsorbate.", "series": ["Core levels after adsorption of ZnMe2 on bare silicides and aluminides, changing the compound"], "slab": "The slab was cut from the bulk crystal, with 4 atomic layers. The lowest 2 are held at the bulk's places. Here its cell has 32 Ru, 32 Al, Zn, 2 C and 6 H in all, on 1.00 nm², which makes 1.00 of the added species per nm².", "definition": "A binding energy is the energy that takes one electron out of that atom's core shell, with the other electrons relaxed and the nuclei held, as in the main line of an X-ray photoelectron spectrum (XPS). It counts from the Fermi level. For a shift from a gas, the clean face's work function is added. A shift is this line less the other, so that a positive one is a higher binding energy. Its initial-state part is the change in the depth of the shell's Kohn–Sham level without a hole, and its final-state part is the rest, which is negative where the hole is better screened. Satellites, multiplets and vibrations are left out.", "method": "Plane-wave PAW DFT in VASP 6.6.1, in r²SCAN, RPBE and PBEsol, all on that one structure, with a cutoff of 450 eV, real-space projectors, Gaussian smearing of 0.15 eV, a Γ-centred 3×3 mesh, and the Coulomb kernel cut off across the vacuum. The PAW files are Ru, Al_GW, Zn, C and H. Each energy is the difference of two self-consistent total energies, with and without the hole (ΔSCF). The hole is spherical and has no spin, and the rest of the core is frozen. The runs have no spin. The electron goes to the Fermi level. Our own classical correction, for a charge and its mirror image with the calculated dipole, takes out the repulsion of the hole's periodic images. Charges are Bader's, from critic2, and count the hole's own. They're only a rough guide to a shift, since a hole makes its atom's basin swell, and the border between two atoms of one element moves easily. So a species' gain of Bader electrons overstates what the hole draws from the slab, most of all where its atom is bonded to the surface. A bond here is a distance within about 0.4 Å of the sum of two covalent radii.", "scale": "The calculation gives only differences, so each functional is made to match one measured line of each element, which no shift depends on: Zn 2p3/2 at 1021.8 eV from the Fermi level in zinc (as given by the X-Ray Data Booklet); C 1s at 290.84 eV in CH4 gas (as given by Wang and Chong, 2025); Ru 3d5/2 at 280 eV from the Fermi level in ruthenium (as given by the X-Ray Data Booklet); Al 2p3/2 at 72.7 eV from the Fermi level in aluminium (as given by Preobrajenski et al., 2021).", "known_errors": "Our lab check was on faces of metals, clean and with atoms or small molecules. r²SCAN missed 19 measured shifts of the substrate's own top atoms by 0.07 eV on average, or 20% of their mean size (RPBE by 0.06 eV and PBEsol by 0.06 eV), and by 0.1 at most, and had the right sign in 15 of the 15 of 0.2 eV or more. It missed 34 binding energies by 0.20 eV on average, or 0.05% (RPBE by 0.26 eV and PBEsol by 0.27 eV), and by 0.7 at most. In a change of those from one species or surface to another it missed by 0.29 eV, or 23% of the changes' mean size. That met our own marks. It had no case like this one, with such a species on this sort of substrate, so these values' errors may be larger. The scale of Zn, Ru and Al is set in a metallic crystal, and carries over to other materials less well. On such scales r²SCAN's binding energies of gases were off from measurements by -0.1 to +0.1 eV for Sn, -1.2 to -0.3 eV for Ti, -1.1 to -0.3 eV for Cr, +0.3 to +0.4 eV for Fe and +0.2 to +0.9 eV for Co (at most 0.3%), and no other element was tested. A distance between such a line and another element's has that error too, and shifts between like compounds should be surer. On the molecules by which we chose the PAW files, r²SCAN's shifts differed on average from those of all-electron PySCF, whose whole core relaxes, by 0.14 eV for Zn (6%; 3 molecules; 0.29 eV in the final-state part alone), 0.05 eV for C (1%; 10 molecules; 0.03 eV in the final-state part alone), 0.34 eV for Ru (5%; 3 molecules; 0.07 eV in the final-state part alone) and 0.15 eV for Al (6%; 6 molecules; 0.09 eV in the final-state part alone). In tests on Al, Cu or Ru, a line moved by 0.02 eV on average and 0.07 at most with the holes twice as far apart, at the same coverage (6 holes, in PBEsol); by 0.01 eV on average and 0.02 at most with a finer k-mesh (6 holes, in PBEsol); by 0.04 eV on average and 0.14 at most with a cutoff of 600 eV and exact projectors (6 holes, in r²SCAN). At the top of a tall species the holes' distance moved one by 0.11 eV. No thicker slab of a metal was tested. No shift of a surface species from a free molecule was checked against measurements, and such a one also has the error of the face's vacuum level. The lines are for this coverage, and include the field of the species in the other cells. In three PBEsol tests outside metals, a quarter of the coverage moved a line by 0.14 to 0.37 eV, or 14 to 27% of the species' change to the vacuum level. A line also depends on its structure: bonds 0.02 Å shorter moved one molecule's Hf 4f by 0.22 eV.", "substrate": {"about": "Its own lines are of a hole in a supercell of 128 atoms of the bulk crystal, at the slab's calculated lattice. The scales' crystals have lattices of their own, so even a pure metal's line can differ a little from the one that sets its scale.", "binding_energy_eV": {"Ru 3d5/2": {"r²SCAN": 278.67, "RPBE": 278.71, "PBEsol": 278.68}, "Al 2p3/2": {"r²SCAN": 71.62, "RPBE": 71.71, "PBEsol": 71.67}}, "clean_face's_work_function_eV": {"r²SCAN": 4.75, "RPBE": 4.58, "PBEsol": 4.8}, "work_function_with_the_species_in_r²SCAN_eV": 4.35}, "lines": [{"line": "Zn 2p3/2", "atom": "Zn1", "which_is": "Zn in ZnMe2, bonded to 2 C, and to 2 Ru of the surface", "atoms_like_it_with_itself": 1, "bond_lengths_ang": {"C": [1.99, 1.99], "surface Ru": [2.5, 2.5]}, "height_over_the_clean_face's_outermost_heavy_atom_ang": 2.1, "binding_energy_eV": {"r²SCAN": 1021.23, "RPBE": 1021.27, "PBEsol": 1021.3}, "shifts": [{"from": "free ZnMe2's Zn bonded to 2 C", "eV": {"r²SCAN": -2.71, "RPBE": -2.71, "PBEsol": -2.56}, "initial-state_part_in_r²SCAN_eV": 0.62, "final-state_part_in_r²SCAN_eV": -3.33}], "in_r²SCAN": {"bader_charge_without_and_with_the_hole_e": [0.61, 0.99], "species'_gain_of_bader_electrons_with_the_hole": 0.67, "correction_for_the_hole's_images_already_included_eV": -0.01}}, {"line": "C 1s", "atom": "C2", "which_is": "C in ZnMe2, bonded to 3 H and Zn", "atoms_like_it_with_itself": 2, "bond_lengths_ang": {"H": [1.09, 1.09, 1.1], "Zn": [1.99]}, "height_over_the_clean_face's_outermost_heavy_atom_ang": 2.7, "binding_energy_eV": {"r²SCAN": 283.22, "RPBE": 283.32, "PBEsol": 283.38}, "shifts": [{"from": "free ZnMe2's C bonded to 3 H and Zn", "eV": {"r²SCAN": -1.59, "RPBE": -1.65, "PBEsol": -1.51}, "initial-state_part_in_r²SCAN_eV": 1.18, "final-state_part_in_r²SCAN_eV": -2.77}], "in_r²SCAN": {"bader_charge_without_and_with_the_hole_e": [-0.41, -1.21], "species'_gain_of_bader_electrons_with_the_hole": 0.54, "correction_for_the_hole's_images_already_included_eV": -0.05}}, {"line": "Ru 3d5/2", "atom": "Ru3", "which_is": "surface Ru bonded to 6 Al and 4 Ru, and to Zn of the species", "atoms_like_it_with_itself": 2, "bond_lengths_ang": {"Al": [2.57, 2.57, 2.61, 2.61, 2.62, 2.66], "Ru": [2.89, 3.04, 3.05, 3.17], "species Zn": [2.5]}, "height_over_the_clean_face's_outermost_heavy_atom_ang": 0.1, "binding_energy_eV": {"r²SCAN": 278.79, "RPBE": 278.81, "PBEsol": 278.81}, "shifts": [{"from": "the substrate's own line", "eV": {"r²SCAN": 0.12, "RPBE": 0.11, "PBEsol": 0.13}, "initial-state_part_in_r²SCAN_eV": 0.22, "final-state_part_in_r²SCAN_eV": -0.1}], "in_r²SCAN": {"bader_charge_without_and_with_the_hole_e": [-1.65, -1.48], "correction_for_the_hole's_images_already_included_eV": 0.0}}], "agreement_of_the_functionals": {"shifts_whose_sign_they_agree_on": 3, "shifts_whose_sign_they_disagree_on": 0, "their_mean_span": "0.10 eV, or 7% of the shifts' mean size"}, "clean_face's_top_atoms'_binding_energies_in_r²SCAN_eV": ["Ru bonded to 6 Al and 4 Ru, 0.0 Å deep: 278.53", "Ru bonded to 8 Al and 6 Ru, 2.1 Å deep: 278.81"], "structure": {"about": "In Å, with z along the outward normal. The atoms with lines are numbered, and the rest of the species and the slab's nearest atoms follow.", "cell_ang": [[11.907, 0.0, 0.0], [-5.954, 8.42, 0.0], [0.0, 0.0, 20.0]], "atoms": ["Zn1 0.00 0.00 0.00", "C2 1.87 -0.01 0.70", "Ru3 1.59 0.00 -1.93", "C -1.87 0.01 0.69", "H -1.88 0.91 1.31", "H -1.87 -0.89 1.32", "H -2.82 0.00 0.15", "H 1.87 -0.91 1.31", "H 2.82 0.00 0.15", "H 1.87 0.89 1.32", "Ru -1.59 0.01 -1.93", "Al 2.99 -2.15 -2.08", "Al 2.99 2.15 -2.08", "Al 0.00 -2.06 -2.08", "Al 0.00 2.06 -2.08", "Al 2.97 0.00 -4.16", "Al 0.00 0.00 -4.07", "Ru -4.47 0.00 -2.08", "Ru 4.47 0.00 -2.08", "Ru 1.49 -2.09 -4.15", "Ru 1.49 2.09 -4.15", "Al -2.99 2.15 -2.08", "Al -2.99 -2.14 -2.08"]}, "run_times": ["the ground state of a slab in VASP, in PBEsol and then RPBE and then r²SCAN (73 atoms): 915 s on 16 vCPUs (AMD EPYC).", "a core hole of a slab in VASP, in PBEsol and then RPBE and then r²SCAN, 3 runs (73 atoms): 754 to 1,379 s each on 16 vCPUs (AMD EPYC)."]}